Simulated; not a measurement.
{"formula": "KSbSe2", "space_group": "P-1", "property": "the band gap in LAK, TASK, mTASK or HLE17, semilocal stand-ins for a hybrid", "method": {"name": "a meta-GGA made for gaps, starting from the crystal as relaxed in r²SCAN+rVV10", "program": "VASP 6.6.1", "settings": {"functional": "mTASK"}, "run_in": "mTASK", "in_general": "Each meta-GGA is self-consistent on the ground state's structure and magnetic order, without spin–orbit coupling. Against measured gaps, our mean signed errors for s–p semiconductors and for insulators over 4.5 eV were: TASK +0.1 and −0.5 eV, mTASK +0.4 and +0.5, LAK −0.2 and −2.4, HLE17 −0.3 and −1.7, and r²SCAN −0.6 and −2.5. All were low for oxides with empty d shells, and TASK averaged −0.7 in oxides and fluorides. VASP gives the levels, and our own scripts find the band edges. Any check in GPAW calls Libxc through a wrapper of our own for LAK and HLE17, and makes some of its PAW files afresh.", "caveats": ["Where Na or a heavier alkali is a main cation, and any other metal is Bi or of groups 1 and 2, mTASK can make a gap far too wide."]}, "notes": ["Where Na or a heavier alkali is a main cation, and any other metal is Bi or of groups 1 and 2, mTASK can make a gap far too wide. TASK gives CsK₂Sb 2.9 eV, and mTASK 3.4, for a measured 1.2 (as quoted by Aryal et al., 2025). In our 19 such crystals to which r²SCAN gives under 3.5 eV, TASK lay 1.1 eV over HSE06 on average, though HSE06 may itself be too low."], "values": {"band_gap_in_mTASK_in_eV": 2.44, "excess_of_the_least_direct_gap_over_the_band_gap_in_mTASK_in_eV": 0}, "structure": {"cell": {"a": 6.435, "b": 6.435, "c": 12.427, "alpha": 99.34, "beta": 99.13, "gamma": 103.32}, "sites": [["K", "2i", 0.063, 0.3236, 0.1538], ["K", "2i", 0.4125, 0.7244, 0.5868], ["Sb", "2i", 0.0772, 0.1989, 0.65], ["Sb", "2i", 0.4897, 0.7742, 0.087], ["Se", "2i", 0.0681, 0.216, 0.4066], ["Se", "2i", 0.1009, 0.2142, 0.8796], ["Se", "2i", 0.4757, 0.8155, 0.8628], ["Se", "2i", 0.493, 0.2524, 0.6753]], "relaxed_in": "r²SCAN+rVV10", "starting_structure": "a measured one from the Crystallography Open Database"}, "notes_on_the_results": {"notes": ["Band gap in mTASK, by VASP, on the structure that r²SCAN+rVV10 gave: 2.44 eV, direct, at the zone-boundary point k = (0, 0.5, 0). Here k is in the reciprocal axes of the conventional cell.", "Band gap in r²SCAN+rVV10 itself, by our DFT code in the ground state: 1.64 eV, indirect, from the zone-boundary point k = (0, 0.5, 0) to a point near k = (−0.49, 0.15, 0.32)."]}, "run_times": {"this_calculation": ["VASP, mTASK ground state and band-edge search (16 atoms, 24 k-points): 9.5 min on 16 vCPUs (AMD EPYC)."]}}